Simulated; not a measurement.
{"formula": "LaYGa6", "space_group": "P-6m2", "property": "optical response and colour of a metal", "method": {"name": "r²SCAN", "program": "dft", "known_error": "In our tests on 21 metals, its reflectance near 633 nm missed the measured one by 4 percentage points in the median, but by 19 to 28 in copper, TiN and AuAl₂, and in an earlier test by 38 in VN."}, "notes": ["The spectrum is that of independent particles, without local fields or spin–orbit coupling. The free electrons' damping isn't calculated, but taken as 0.1 eV. The transitions between bands are smeared by 0.1 eV, and their lifetimes, which would smooth peaks and dips, are left out.", "A reflectance is a flat surface's at normal incidence, and the colour is that of its mirror reflection in daylight. They and ε are means over polarisations. The film is free-standing and has that mean ε, and the sunlight is AM1.5G. The sphere is far smaller than the wavelength, and a value for a range is a mean over photon energy.", "r²SCAN misplaces the f levels of La, so the transitions from or to them are unreliable.", "The lowest plasmon is taken as the first energy at which ε₁ rises through zero with an ε₂ under 2, or under 5 if that zero is sharp. The strongest peak of energy loss can lie far higher. Over 8 eV ε₁ often grazes zero, so the plasmon can be many eV wide, and another zero could have counted. Its energy hasn't been tested against measurement."], "values": {"unscreened_plasma_energy_of_free_electrons_eV": 4.1, "least_unscreened_plasma_energy_over_polarisations_eV": 3.08, "polarisation_of_plasmon_and_onset": "along c", "lowest_plasmon_eV": 13.64, "interband_onset_eV": null, "reflectance_percent": {"450 nm": 63, "550 nm": 68, "633 nm": 69, "650 nm": 69}, "permittivity_at_633_nm": {"ε1": -13, "ε2": 35}, "interband_ε2": {"0.5 eV": 48, "0.75 eV": 38, "1 eV": 39, "1.25 eV": 42, "1.5 eV": 50, "2 eV": 33, "3 eV": 15, "5 eV": 9.8}, "plasmonic_quality_−ε1/ε2_at_633_nm": 0.36, "colour_CIELAB": {"L*": 86, "a*": -1, "b*": 4, "C*": 4}, "sunlight_absorbed_by_an_opaque_piece_percent": 35, "daylight_through_a_10_nm_film_percent": 15, "width_of_hyperbolic_range_eV": 0.0, "absorption_of_a_small_sphere_in_water_um2_per_um3": {"400 to 700 nm": 12, "700 to 1350 nm": 2.8}, "mean_interband_ε2_from_800_to_2500_nm": 41}, "structure": {"cell": {"a": 6.477, "c": 4.5}, "sites": [["La", "1a", 0, 0, 0], ["Y", "1d", "1/3", "2/3", 0.5], ["Ga", "3j", 0.5236, 0.4764, 0], ["Ga", "3k", 0.8053, 0.1947, 0.5]], "relaxed_in": "r²SCAN", "starting_structure": "a calculated one from the Open Quantum Materials Database"}, "ground_state": {"method": "r²SCAN", "program": "dft", "energy_above_hull_meV_per_atom": 35, "magnetic_order": "none"}, "notes_on_the_results": {"notes": ["The free electrons' plasma energy is 4.10 eV (3.1 across c and 5.6 along c). The plasmon is given for light polarised along c, where the crystal conducts best. That polarisation's ε₁ first rises through zero at 1.05 eV, but with an ε₂ of 35 that is too damped to count as a plasmon. The lowest zero that is sharp, or has little loss, is the plasmon at 13.64 eV.", "Up to 8 eV, the mean ε₂ of the transitions between bands has a local peak of 53 at 1.6 eV. For light polarised along c, the ε₂ of the transitions between bands is already over 1 at 0.3 eV, the lowest energy that is looked at, so no onset is given. A clear window, in which it stays under 1 just above the plasmon, is looked for only where the plasmon lies under 5 eV.", "At 633 nm, by axis, ε is −5.9 + 34i across c and −26 + 36i along c. Depending on the polarisation, it reflects 65% across c and 76% along c, a contrast of 12 points by the unrounded values.", "The absorption of a small sphere of it in water has no strong, clear peak between 0.5 and 5 eV, but rises to 53 μm² per μm³ by 5 eV. The sphere's plasmon needs ε₁ near −3.5 and a small ε₂.", "From 0.47 eV to 1.05 eV, ε₁ is negative for one polarisation and positive for another, and that is the widest of several such stretches. But to count as hyperbolic it has to be larger in size than ε₂ in both, and no such range is 0.05 eV wide. Within that stretch it comes nearest at 0.84 eV, where ε is 24 + 41i across c and −29 + 38i along c."]}, "run_times": {"this_property": ["r²SCAN single point with independent-particle optics (8 atoms, 490 k-points, 116 bands, k·p interpolation between the k-points): 80 s on 4 vCPUs (AMD EPYC)."]}}